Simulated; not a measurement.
{"formula": "MgMnSn4", "space_group": "I4/mcm", "property": "magnetocrystalline anisotropy and orbital moments", "method": {"name": "r²SCAN with spin–orbit coupling, in the projected form, by second variation, summed by tetrahedra", "program": "dft", "known_error": "On 20 ferromagnetic metals in our tests, given their measured structures and orders, it had the measured easy direction for 16 and the anisotropy constant within a factor of two for 10, but another order can reverse its sign. r²SCAN has no unique form for spins that can tilt. On 60 random magnets with small cells, in the DFT code but with smearing, older PAW data and coarser k-meshes, the spin–orbit part in its multicollinear form, which we trust less, differed from the projected form's by a median of 21%, and had the other sign for 6. In the projected form, second variation came within 10% of self-consistent runs for 56 of the 58 of those that had both."}, "notes": ["The anisotropy is for 0 K, and includes the dipolar energy. We haven't tested the orbital moments against measurements.", "The remaining notes are on the crystal's structure and ground state.", "r²SCAN puts grey tin, the reference for Sn, about 0.1 eV per atom too far below white tin, the metal (against the real difference in Mehl et al., arXiv:2010.07168). So a metal's formation energy can be about 0.1 eV too high for each Sn atom, as our fit to measured intermetallics also finds, with a wide scatter. That changes its energy above the hull only where elemental Sn is a competing phase.", "r²SCAN can give a metal moments that are too large, or that the real one lacks, and can choose the wrong order."], "values": {"anisotropy_constant_MJ_per_m3": 1.12, "anisotropy_energy_meV_per_magnetic_atom": 0.97, "easy_axis": "c", "direction_is_clear_of_the_k_point_error": true, "orbital_moments_μB": {"spins along c": {"Mn": 0.035}, "spins along a": {"Mn": 0.035}}}, "structure": {"cell": {"a": 6.87, "c": 11.763}, "sites": [["Mg", "4c", 0, 0, 0], ["Mn", "4a", 0, 0, 0.25], ["Sn", "16l", 0.1572, 0.6572, 0.1386]], "relaxed_in": "r²SCAN", "starting_structure": "a calculated one from the Alexandria database"}, "ground_state": {"method": "r²SCAN", "program": "dft", "energy_above_hull_meV_per_atom": 90, "magnetic_order": "antiferromagnetic"}, "notes_on_the_results": {"notes": ["In the calculated order, spins are opposed in all of the Mn–Mn pairs at 4.86 Å and in all at 5.88 Å. The real crystal's pattern can be another.", "Spin–orbit coupling is added to the collinear state by second variation. In r²SCAN the spin moments within atomic spheres are Mn ±3.62 μB.", "The easy axis is c. Spins at right angles to it, along a, cost 0.97 meV per magnetic atom more, so K = 1.12 MJ/m³, to within about 0.15 from the k-points and how they are summed.", "In meV per magnetic atom, the energy along a less that along c is made of +0.88 from spin–orbit coupling in second variation with smearing, +0.08 from removing the smearing and +0.01 from the dipolar fields between the atoms (without a sample's shape). Half the change in each element's spin–orbit energy is Mg +0.01, Mn +0.14, Sn +0.72. That splits what two elements cause together equally between them, and would add up to the first part if second order were exact.", "Orbital moments are means over a site's atoms, projected on orthogonalised (Löwdin) atomic orbitals, in second variation, and positive where parallel to the atom's spin.", "The dipolar part is summed over the spin density of the run without spin–orbit coupling. It leaves out each atom's field on itself, taking an atom to be all the points that lie nearest to it.", "In its projected form, r²SCAN sees the spin density only along the direction that is being tested, so a tilt of the spins away from that direction has no exchange field.", "The finest k-mesh has 3,456 points. The directions' energies are summed on it by tetrahedra, which have no smearing but converge more slowly with the k-mesh. The density, the spin and orbital moments and the elements' shares have a Gaussian smearing of 0.1 eV. The PAW data and the cutoff, of 528 eV, are the defaults of the DFT code."]}, "run_times": {"this_property": ["r²SCAN single point (12 atoms, 128 k-points, spin-polarised): 42 s on 4 vCPUs (Intel Xeon).", "NumPy and SciPy, dipolar sum over the spin density: 12 s on 4 vCPUs (Intel Xeon).", "r²SCAN single point with force-theorem magnetic anisotropy, continued from the converged state, 3 runs (12 atoms, 128 k-points, spin-polarised): from 78 s to 11 min (3,456-point k-mesh for the non-self-consistent bands) on 4 vCPUs (Intel Xeon), summing to 17 min.", "Together these used 70 vCPU-minutes."]}}